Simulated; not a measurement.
{"material": "amorphous Si₀.₆B₀.₄O₁.₈ on monolayer WS₂", "family": "amorphous insulators on monolayer channels", "design": {"channel": "WS2", "host": "Si", "guest": "B", "share": 0.4, "nitrogen": 0}, "what": "one periodic stack of amorphous Si₀.₆B₀.₄O₁.₈ and monolayer WS₂, with two interfaces", "formula": "W12B20H8O94S24Si30", "method": "A stack is periodic, with one perfect trigonal prismatic sheet of 12 formula units between the two faces of a film of the insulator. The film was melted and quenched alone by the learned potential PET-MAD, with every mass set to 25 u, and four hydrogens on each face, which extra anions balance (two H₂O in an oxide). Restraints kept it within 21 Å, the anions apart, and each hydrogen on an anion near its face. That potential, with D3's dispersion, laid the sheet on the film and set the stack's height. Then r²SCAN+rVV10 relaxed its atoms for up to about eight steps at Γ, and r²SCAN at one other k-point lined up the sheet and the film's middle by the potentials at their atoms. The insulator's edges are medians over 6 cells of the glass alone, which PET-MAD quenched and r²SCAN relaxed. They are from PBE0 with 1/ε∞ of exact exchange, in one snapshot of PET-MAD's zero-point and 300 K vibrations. The sheet is cut from the 2H crystal, as r²SCAN+rVV10 relaxes that. Its edges are the free sheet's in HSE06, each moved as spin–orbit coupling moves r²SCAN's. The code is our DFT code, but for the crystal, the spin–orbit shifts and the glass's ε∞, which are VASP's.", "check_against_measurements": {"summary": "This method failed its check, against 20 barriers for holes by photoemission on MoS₂ and WS₂ of one or more layers. A change of insulator was 1.31 eV off (root mean square), where 0.5 was allowed and predicting no change gives 1.28. The values were 1.0 eV off, and the worst, one each of TiO₂ and ZnO, 2.5 eV. Three changes of channel on silica were 0.95 eV off, against 0.57. Six conduction edges by internal photoemission were from 0.4 eV too low to 1.4 eV too high. These figures are from before hydrogen was tethered to the anions in the melt. The channel's gap, which the barrier for electrons subtracts, is unchecked, as are the density, the permittivity and the bonds.", "properties": {}}, "caveats": ["The barriers rest on the dipoles of the film's faces, which the potential and the assumed amount of hydrogen set, and the standard errors leave that out. The potential feels no long-range field, and nothing keeps a film unpolarised. So a stack's barriers are for the film's middle, between faces whose own can differ by 2 eV. An insulator that is grown on a sheet may meet it quite differently, and its screening of the sheet's gap isn't included.", "A stack has a gap if r²SCAN gives it over 0.3 eV at its one k-point. The others are averaged in, and the mean is unsound if they are the majority.", "By our own rule, a cell is partly crystallised if its cations' strongest Bragg peak is over half a perfect crystal's. Glassy ones have 0.15 to 0.4 of it, and some lie between.", "The hybrid's gaps of these glasses can miss those of real films by about 2 eV either way. Silica's is 9.9 eV against a measured 8.9 (Afanas'ev and Stesmans, 2000).", "The quick quench leaves defects in some films, such as molecules of water, or silicon with under four anions."], "against_photoemission": "This very pair wasn't compared. In the check's SiO₂ on monolayer WS₂, the barrier for holes is 0.97 eV above one group's measured value. In the check's SiO₂ on multilayer WS₂, the insulator's conduction edge over the channel's valence edge is 0.59 eV above one group's measured value, and the barrier for holes is 0.85 eV above one group's measured value. This design may miss by another amount.", "this_stack": {"electron_barrier_ev": 3.134, "hole_barrier_ev": 5.17, "r2scan_gap_at_one_k_point_ev": 2.478}, "mean_of_all_stacks": {"electron_barrier_ev": 3.089, "hole_barrier_ev": 5.216, "percent_with_a_gap": 93.75}, "partly_crystallised": false, "strongest_bragg_peak_of_the_cations": 0.15, "closest_pair_across_without_hydrogen": {"atoms": "S–O", "angstrom": 2.87}, "hydrogens_on_no_anion": 0, "oxygens_with_two_or_more_hydrogens": 0, "silicons_with_under_four_anions": 0, "quench_ps": 14.4, "structure_from_learned_potential": {"lattice_angstrom": [[10.97, 0.0, 0.0], [-5.485, 9.5, 0.0], [0.0, 0.0, 28.977]], "sites_fractional": [["W", 0.1568, 0.6676, 0.0563], ["S", 0.8228, 0.3314, 0.0029], ["S", 0.8227, 0.3341, 0.111], ["W", 0.3231, 0.999, 0.0572], ["S", 0.9902, 0.6677, 0.0024], ["S", 0.9891, 0.6649, 0.1101], ["W", 0.1567, 0.1662, 0.0574], ["S", 0.8234, 0.8337, 0.0035], ["S", 0.8226, 0.832, 0.1111], ["W", 0.324, 0.4993, 0.0564], ["S", 0.9896, 0.1678, 0.0047], ["S", 0.9907, 0.1675, 0.1115], ["W", 0.4893, 0.8328, 0.0567], ["S", 0.1563, 0.4988, 0.0029], ["S", 0.1572, 0.5014, 0.1098], ["W", 0.4905, 0.3327, 0.0564], ["S", 0.1556, 0.999, 0.0039], ["S", 0.1565, 0.9992, 0.1113], ["W", 0.6567, 0.6657, 0.0568], ["S", 0.3224, 0.3315, 0.0028], ["S", 0.3248, 0.3335, 0.1103], ["W", 0.8231, 0.9996, 0.0576], ["S", 0.4906, 0.6665, 0.0028], ["S", 0.4898, 0.6662, 0.1103], ["W", 0.6562, 0.1663, 0.0572], ["S", 0.3239, 0.8342, 0.0027], ["S", 0.323, 0.8326, 0.1108], ["W", 0.8232, 0.499, 0.0561], ["S", 0.4892, 0.1649, 0.0029], ["S", 0.4894, 0.1669, 0.1109], ["W", 0.9894, 0.8323, 0.0573], ["S", 0.6561, 0.4997, 0.0022], ["S", 0.6577, 0.4992, 0.1099], ["W", 0.9887, 0.3333, 0.0574], ["S", 0.6574, 0.9997, 0.0033], ["S", 0.6556, 0.9989, 0.1111], ["Si", 0.4373, 0.8646, 0.8565], ["O", 0.917, 0.6582, 0.7108], ["Si", 0.6705, 0.477, 0.3315], ["B", 0.1315, 0.8252, 0.2432], ["O", 0.1536, 0.2531, 0.258], ["Si", 0.2879, 0.4403, 0.7554], ["O", 0.0659, 0.6386, 0.5278], ["O", 0.2463, 0.5157, 0.7955], ["Si", 0.3461, 0.7524, 0.433], ["B", 0.8195, 0.7709, 0.5892], ["O", 0.3317, 0.7792, 0.3793], ["O", 0.2437, 0.5007, 0.5791], ["O", 0.5102, 0.0772, 0.5105], ["O", 0.5952, 0.2368, 0.7872], ["O", 0.7589, 0.6486, 0.3396], ["O", 0.1854, 0.6794, 0.5987], ["B", 0.9248, 0.4851, 0.3422], ["O", 0.4038, 0.4597, 0.5376], ["O", 0.1134, 0.1435, 0.8402], ["B", 0.3651, 0.5516, 0.5542], ["O", 0.7578, 0.0886, 0.7567], ["O", 0.1659, 0.877, 0.7213], ["O", 0.7898, 0.6577, 0.2291], ["B", 0.1363, 0.7265, 0.5639], ["O", 0.0287, 0.7428, 0.2125], ["O", 0.3553, 0.6108, 0.4414], ["O", 0.5146, 0.2644, 0.8871], ["O", 0.4888, 0.886, 0.4518], ["O", 0.5926, 0.4614, 0.283], ["B", 0.94, 0.4189, 0.8631], ["O", 0.6496, 0.941, 0.5258], ["O", 0.0556, 0.4311, 0.236], ["O", 0.1302, 0.0785, 0.7555], ["O", 0.6924, 0.5292, 0.4481], ["O", 0.9544, 0.9094, 0.6939], ["Si", 0.178, 0.612, 0.8066], ["Si", 0.8019, 0.2322, 0.7264], ["B", 0.3883, 0.5321, 0.4133], ["O", 0.1015, 0.8798, 0.3781], ["O", 0.0925, 0.8122, 0.2891], ["O", 0.9856, 0.0477, 0.9188], ["B", 0.963, 0.4408, 0.4212], ["O", 0.9095, 0.2585, 0.6858], ["Si", 0.7493, 0.3749, 0.7969], ["O", 0.6338, 0.6604, 0.7917], ["O", 0.0334, 0.8776, 0.8676], ["Si", 0.2233, 0.167, 0.7987], ["Si", 0.5819, 0.8398, 0.2773], ["O", 0.7737, 0.0627, 0.3885], ["Si", 0.1875, 0.1585, 0.624], ["Si", 0.1405, 0.1904, 0.3102], ["O", 0.3159, 0.3283, 0.7825], ["O", 0.6935, 0.6898, 0.7024], ["O", 0.4299, 0.5495, 0.7288], ["O", 0.4197, 0.9915, 0.8769], ["O", 0.8661, 0.8854, 0.3626], ["O", 0.4223, 0.4412, 0.4336], ["O", 0.696, 0.7703, 0.5828], ["O", 0.3364, 0.9469, 0.3276], ["O", 0.537, 0.5133, 0.1986], ["O", 0.9229, 0.8229, 0.5565], ["Si", 0.5454, 0.4034, 0.426], ["B", 0.9012, 0.6363, 0.2285], ["O", 0.8109, 0.6964, 0.8441], ["B", 0.754, 0.7434, 0.3669], ["Si", 0.5995, 0.9574, 0.7684], ["O", 0.1642, 0.3656, 0.718], ["O", 0.0539, 0.0812, 0.4184], ["Si", 0.051, 0.732, 0.7458], ["O", 0.05, 0.5347, 0.8433], ["B", 0.3056, 0.4595, 0.3336], ["O", 0.5172, 0.259, 0.4497], ["O", 0.6662, 0.7177, 0.4033], ["Si", 0.5834, 0.6791, 0.7407], ["O", 0.1547, 0.859, 0.5686], ["O", 0.7858, 0.4279, 0.3313], ["B", 0.0616, 0.9061, 0.5701], ["O", 0.2438, 0.3196, 0.3432], ["Si", 0.1916, 0.4138, 0.2482], ["B", 0.1813, 0.5549, 0.6069], ["O", 0.7288, 0.5085, 0.7898], ["Si", 0.4809, 0.2047, 0.5027], ["O", 0.5564, 0.3326, 0.5417], ["O", 0.891, 0.5119, 0.2422], ["O", 0.5723, 0.82, 0.7407], ["Si", 0.7377, 0.6939, 0.4507], ["O", 0.5728, 0.9119, 0.2295], ["O", 0.4501, 0.692, 0.5464], ["Si", 0.6252, 0.5834, 0.2445], ["O", 0.6495, 0.2108, 0.7093], ["O", 0.1868, 0.0733, 0.3117], ["Si", 0.8499, 0.742, 0.6838], ["O", 0.113, 0.4819, 0.6456], ["O", 0.2624, 0.9103, 0.2262], ["O", 0.3383, 0.2744, 0.6037], ["Si", 0.1799, 0.9297, 0.3289], ["O", 0.9607, 0.3507, 0.899], ["O", 0.2505, 0.0899, 0.9045], ["O", 0.011, 0.4928, 0.4639], ["Si", 0.5949, 0.0078, 0.4867], ["O", 0.7298, 0.1337, 0.4605], ["B", 0.8065, 0.1665, 0.4211], ["O", 0.9761, 0.5292, 0.3857], ["O", 0.0062, 0.7738, 0.7941], ["B", 0.951, 0.7823, 0.8352], ["Si", 0.4005, 0.3165, 0.5523], ["O", 0.2105, 0.7301, 0.4619], ["B", 0.3751, 0.8479, 0.3386], ["O", 0.3869, 0.5528, 0.3663], ["Si", 0.3823, 0.1154, 0.8713], ["O", 0.8438, 0.7179, 0.629], ["O", 0.2195, 0.0963, 0.6701], ["O", 0.6716, 0.7279, 0.4941], ["O", 0.8027, 0.3685, 0.8491], ["O", 0.0954, 0.2308, 0.6378], ["B", 0.0958, 0.6224, 0.4834], ["O", 0.4894, 0.01, 0.7526], ["O", 0.2845, 0.4722, 0.2013], ["O", 0.5751, 0.9229, 0.8232], ["O", 0.906, 0.7937, 0.4425], ["O", 0.1199, 0.6371, 0.7582], ["B", 0.5669, 0.1534, 0.7484], ["O", 0.5909, 0.6992, 0.2669], ["O", 0.9791, 0.1355, 0.324], ["Si", 0.8368, 0.0176, 0.3466], ["B", 0.9857, 0.4804, 0.2617], ["O", 0.2949, 0.7593, 0.8284], ["Si", 0.0742, 0.3357, 0.6711], ["O", 0.3262, 0.1134, 0.8188], ["O", 0.324, 0.181, 0.5163], ["O", 0.098, 0.0353, 0.5875], ["O", 0.7206, 0.9436, 0.307], ["O", 0.4603, 0.7854, 0.9002], ["Si", 0.0049, 0.927, 0.4082], ["O", 0.8614, 0.3661, 0.7621], ["B", 0.7228, 0.6189, 0.8086], ["O", 0.4491, 0.8172, 0.3077], ["Si", 0.6188, 0.7839, 0.5369], ["O", 0.2859, 0.5071, 0.2917], ["O", 0.5588, 0.3905, 0.3709], ["O", 0.9048, 0.301, 0.4103], ["Si", 0.1194, 0.9924, 0.7096], ["Si", 0.0944, 0.0392, 0.8832], ["O", 0.0154, 0.4969, 0.308], ["H", 0.628, 0.915, 0.2033], ["H", 0.4399, 0.4948, 0.1969], ["H", 0.2413, 0.4963, 0.1764], ["H", 0.3354, 0.9551, 0.2491], ["H", 0.6083, 0.2794, 0.8827], ["H", 0.9634, 0.1207, 0.9127], ["H", 0.5278, 0.755, 0.8957], ["H", 0.0571, 0.4, 0.9094]]}, "structure_after_r2scan": {"lattice_angstrom": [[10.97, 0.0, 0.0], [-5.485, 9.5, 0.0], [0.0, 0.0, 28.977]], "sites_fractional": [["W", 0.1172, 0.6304, 0.056], ["S", 0.7831, 0.2949, 0.0019], ["S", 0.7823, 0.2962, 0.1106], ["W", 0.2833, 0.9621, 0.0564], ["S", 0.9503, 0.6298, 0.0017], ["S", 0.9491, 0.628, 0.11], ["W", 0.1167, 0.129, 0.0563], ["S", 0.7839, 0.7964, 0.002], ["S", 0.7826, 0.7947, 0.1105], ["W", 0.284, 0.4622, 0.0557], ["S", 0.9494, 0.1311, 0.0033], ["S", 0.95, 0.129, 0.1108], ["W", 0.4495, 0.7958, 0.0556], ["S", 0.1164, 0.4624, 0.0023], ["S", 0.1177, 0.464, 0.11], ["W", 0.4501, 0.2954, 0.0555], ["S", 0.1166, 0.9618, 0.0026], ["S", 0.1167, 0.9624, 0.1107], ["W", 0.6173, 0.6289, 0.0557], ["S", 0.2825, 0.2948, 0.0015], ["S", 0.2844, 0.2957, 0.11], ["W", 0.7831, 0.962, 0.0565], ["S", 0.4504, 0.629, 0.0015], ["S", 0.4513, 0.6302, 0.1093], ["W", 0.6166, 0.1292, 0.0562], ["S", 0.283, 0.7964, 0.0015], ["S", 0.2837, 0.7957, 0.1104], ["W", 0.7831, 0.4619, 0.0556], ["S", 0.4499, 0.128, 0.0018], ["S", 0.45, 0.1296, 0.1103], ["W", 0.9498, 0.7957, 0.0564], ["S", 0.6168, 0.4622, 0.0012], ["S", 0.617, 0.4616, 0.1095], ["W", 0.9492, 0.2962, 0.0568], ["S", 0.6173, 0.9628, 0.0019], ["S", 0.6158, 0.9617, 0.1102], ["Si", 0.4361, 0.8603, 0.8529], ["O", 0.9187, 0.6535, 0.7064], ["Si", 0.6919, 0.4932, 0.3323], ["B", 0.1548, 0.849, 0.2421], ["O", 0.1728, 0.2711, 0.2593], ["Si", 0.29, 0.4384, 0.7566], ["O", 0.0705, 0.6488, 0.5309], ["O", 0.2567, 0.5255, 0.7945], ["Si", 0.3573, 0.7682, 0.4367], ["B", 0.8261, 0.7763, 0.5866], ["O", 0.3339, 0.7975, 0.3842], ["O", 0.2574, 0.517, 0.582], ["O", 0.5249, 0.0972, 0.5119], ["O", 0.5941, 0.2252, 0.7859], ["O", 0.788, 0.6637, 0.3421], ["O", 0.1894, 0.6885, 0.6018], ["B", 0.9415, 0.5009, 0.3442], ["O", 0.4144, 0.4749, 0.5391], ["O", 0.1036, 0.1212, 0.8392], ["B", 0.3754, 0.567, 0.5555], ["O", 0.7567, 0.0785, 0.7529], ["O", 0.1664, 0.8735, 0.7183], ["O", 0.8166, 0.6866, 0.2336], ["B", 0.1405, 0.7359, 0.5671], ["O", 0.0511, 0.7627, 0.2125], ["O", 0.3715, 0.629, 0.4436], ["O", 0.5105, 0.2644, 0.884], ["O", 0.501, 0.9032, 0.4543], ["O", 0.6154, 0.4841, 0.2841], ["B", 0.9392, 0.4205, 0.8618], ["O", 0.6609, 0.9577, 0.5282], ["O", 0.0717, 0.4466, 0.239], ["O", 0.1315, 0.0758, 0.7528], ["O", 0.7069, 0.5501, 0.4487], ["O", 0.9556, 0.9056, 0.6909], ["Si", 0.1783, 0.6132, 0.8045], ["Si", 0.8018, 0.2256, 0.7246], ["B", 0.4031, 0.5517, 0.4143], ["O", 0.1176, 0.8951, 0.3778], ["O", 0.1166, 0.8349, 0.2884], ["O", 0.9776, 0.0154, 0.9176], ["B", 0.976, 0.4556, 0.4235], ["O", 0.9126, 0.2581, 0.6844], ["Si", 0.7462, 0.3663, 0.7953], ["O", 0.6505, 0.6675, 0.7882], ["O", 0.0382, 0.8588, 0.8653], ["Si", 0.2177, 0.1572, 0.7981], ["Si", 0.6013, 0.8624, 0.2836], ["O", 0.7956, 0.0765, 0.3922], ["Si", 0.1953, 0.1669, 0.6233], ["Si", 0.1629, 0.2111, 0.3116], ["O", 0.3055, 0.3219, 0.7856], ["O", 0.6942, 0.6846, 0.6979], ["O", 0.4356, 0.5367, 0.7296], ["O", 0.4329, 0.9955, 0.8732], ["O", 0.8845, 0.9031, 0.3606], ["O", 0.4376, 0.4596, 0.4336], ["O", 0.7017, 0.7744, 0.5808], ["O", 0.3566, 0.9652, 0.3295], ["O", 0.5653, 0.5643, 0.202], ["O", 0.9311, 0.8373, 0.5546], ["Si", 0.5614, 0.4231, 0.4264], ["B", 0.9248, 0.6605, 0.2306], ["O", 0.8128, 0.6774, 0.8428], ["B", 0.7746, 0.7603, 0.3657], ["Si", 0.5979, 0.9476, 0.7647], ["O", 0.1652, 0.3673, 0.7193], ["O", 0.0701, 0.097, 0.4175], ["Si", 0.0507, 0.7276, 0.7423], ["O", 0.0484, 0.533, 0.8401], ["B", 0.3258, 0.481, 0.3339], ["O", 0.5342, 0.2797, 0.4509], ["O", 0.6826, 0.7361, 0.4007], ["Si", 0.5878, 0.6733, 0.738], ["O", 0.1595, 0.8689, 0.5717], ["O", 0.8018, 0.437, 0.3328], ["B", 0.0688, 0.9189, 0.5695], ["O", 0.2692, 0.3416, 0.3436], ["Si", 0.2098, 0.4313, 0.2488], ["B", 0.1889, 0.5654, 0.6095], ["O", 0.7208, 0.4963, 0.7856], ["Si", 0.496, 0.2247, 0.5036], ["O", 0.5687, 0.3508, 0.5432], ["O", 0.9134, 0.5359, 0.2448], ["O", 0.5693, 0.81, 0.7366], ["Si", 0.7507, 0.7146, 0.4493], ["O", 0.5671, 0.9148, 0.2358], ["O", 0.4584, 0.7066, 0.5455], ["Si", 0.6525, 0.6156, 0.2488], ["O", 0.6497, 0.205, 0.7077], ["O", 0.2088, 0.0937, 0.3133], ["Si", 0.8518, 0.7382, 0.6801], ["O", 0.1184, 0.4881, 0.6472], ["O", 0.284, 0.9375, 0.2246], ["O", 0.3479, 0.2847, 0.6044], ["Si", 0.2004, 0.9485, 0.3291], ["O", 0.9595, 0.3575, 0.899], ["O", 0.2495, 0.0756, 0.9024], ["O", 0.0221, 0.506, 0.4665], ["Si", 0.6081, 0.0256, 0.4887], ["O", 0.7436, 0.1491, 0.4623], ["B", 0.8229, 0.1815, 0.4234], ["O", 0.9883, 0.544, 0.3883], ["O", 0.9996, 0.7676, 0.7895], ["B", 0.9511, 0.7677, 0.833], ["Si", 0.4116, 0.332, 0.5534], ["O", 0.2238, 0.7422, 0.4676], ["B", 0.392, 0.8667, 0.3441], ["O", 0.399, 0.5745, 0.3677], ["Si", 0.3838, 0.1111, 0.869], ["O", 0.8492, 0.7177, 0.625], ["O", 0.2216, 0.0949, 0.6679], ["O", 0.6806, 0.7502, 0.4912], ["O", 0.8015, 0.3679, 0.8475], ["O", 0.1053, 0.2401, 0.6379], ["B", 0.1057, 0.6338, 0.4872], ["O", 0.4885, 0.0013, 0.7492], ["O", 0.2998, 0.4888, 0.2016], ["O", 0.5728, 0.912, 0.8193], ["O", 0.9194, 0.8128, 0.4417], ["O", 0.1191, 0.6328, 0.7553], ["B", 0.5659, 0.1451, 0.7464], ["O", 0.6232, 0.7275, 0.2771], ["O", 0.0035, 0.1598, 0.3272], ["Si", 0.8592, 0.0406, 0.3481], ["B", 0.0057, 0.5014, 0.2641], ["O", 0.2891, 0.7643, 0.8257], ["Si", 0.0788, 0.3404, 0.6718], ["O", 0.3247, 0.107, 0.8166], ["O", 0.3379, 0.199, 0.5164], ["O", 0.1067, 0.0505, 0.5847], ["O", 0.7455, 0.9823, 0.3074], ["O", 0.4449, 0.7655, 0.8942], ["Si", 0.021, 0.9431, 0.4069], ["O", 0.8597, 0.3568, 0.7612], ["B", 0.7261, 0.611, 0.8057], ["O", 0.4774, 0.8368, 0.3188], ["Si", 0.6271, 0.7979, 0.536], ["O", 0.3083, 0.5274, 0.2914], ["O", 0.5774, 0.4099, 0.3715], ["O", 0.9196, 0.3161, 0.4124], ["Si", 0.1204, 0.9894, 0.7071], ["Si", 0.0917, 0.0184, 0.882], ["O", 0.0361, 0.5198, 0.3107], ["H", 0.6133, 0.9177, 0.2074], ["H", 0.4654, 0.5362, 0.2003], ["H", 0.2485, 0.4941, 0.1751], ["H", 0.3591, 0.9844, 0.2466], ["H", 0.6056, 0.2812, 0.8838], ["H", 0.9623, 0.0945, 0.9174], ["H", 0.535, 0.7774, 0.9024], ["H", 0.055, 0.4071, 0.9102]]}, "definitions": "The barrier for holes is the channel's valence edge less the insulator's, and that for electrons is the insulator's conduction edge less the channel's. By our own rule, the glass's valence edge passes over one filled level for every 20 anions, which in oxides usually puts it 0.2 to 0.7 eV under the highest, and with nitrogen can put it further. Its conduction edge passes over up to as many empty levels that are spread over fewer than ten atoms.", "run_times": ["r²SCAN and HSE06 on the channel in our DFT code, 2 runs (3 to 12 atoms): 22 to 28 s each on 16 vCPUs (AMD EPYC, Intel Xeon).", "melt, quench and vibrations of the glass with PET-MAD, 6 runs (126 atoms): 2,717 to 3,313 s each on 4 vCPUs (AMD EPYC).", "r²SCAN relaxation of the glass in our DFT code, 6 runs (126 atoms): 132 to 753 s each on 16 vCPUs (AMD EPYC, Intel Xeon).", "levels of the glass in our DFT code, once with HSE06 and twice with dielectric-dependent PBE0, 6 runs (126 atoms): 256 to 640 s each on 16 vCPUs (AMD EPYC, Intel Xeon).", "melt and quench of the film with PET-MAD, 16 runs (152 atoms): 2,325 to 2,898 s each on 4 vCPUs (AMD EPYC).", "relaxation of the sheet on the film with PET-MAD and D3, 16 runs (188 atoms): 467 to 766 s each on 4 vCPUs (AMD EPYC).", "r²SCAN+rVV10 relaxation of the stack in our DFT code, 16 runs (188 atoms): 66 to 157 s each on 16 vCPUs (AMD EPYC, Intel Xeon)."]}